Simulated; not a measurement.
{"formula": "La2NiIr4Ga3", "space_group": "P-4m2", "property": "Bader charges", "method": {"name": "r²SCAN, with Bader's analysis of the density", "program": "our DFT code", "known_error": "In our tests on over 100 crystals, our DFT code's and VASP's mean charges of an element differed by 0.01 e in the median, and by about 0.3 e at most, in perchlorates, where our DFT code's match a calculation with all the electrons."}, "notes": ["Sites are numbered by element in the order of the structure's list, and are given only where an element's atoms differ by 0.05 e or more.", "A Bader charge is not an oxidation state: in a salt it's usually smaller, and in an alloy it also counts how the atoms share the space.", "Our own script averages the atoms' charges, and gives any maximum of the density on a bond between two like atoms of a non-metal or metalloid to those atoms.", "Electrons between the atoms, as in an electride, count as an atom's unless the density has a maximum there.", "The values leave out spin–orbit coupling.", "The remaining notes are on the crystal's structure and ground state.", "r²SCAN can give a metal moments that are too large, or that the real one lacks, and can choose the wrong order."], "caution": "The crystal's structure or ground state is in some doubt; see the notes after the results.", "values": {"mean_charges_e": {"La": 1.66, "Ni": 0.04, "Ir": -1.17, "Ga": 0.44}, "charges_of_unlike_sites_e": {"Ir1": -1.01, "Ir2": -1.0, "Ir3": -1.33}, "mean_basin_volumes_Å3": {"La": 20.3, "Ni": 13.4, "Ir": 22.9, "Ga": 13.1}}, "structure": {"cell": {"a": 4.245, "c": 10.249}, "sites": [["La", "2g", 0, 0.5, 0.252], ["Ni", "1a", 0, 0, 0], ["Ir", "1c", 0.5, 0.5, 0.5], ["Ir", "1d", 0, 0, 0.5], ["Ir", "2g", 0, 0.5, 0.8701], ["Ga", "1b", 0.5, 0.5, 0], ["Ga", "2g", 0, 0.5, 0.6267]], "relaxed_in": "r²SCAN", "starting_structure": "a calculated one from the Alexandria database"}, "ground_state": {"method": "r²SCAN", "program": "our DFT code", "energy_above_hull_meV_per_atom": 66, "magnetic_order": "ferromagnetic", "kind_of_order_is_decided_in_this_method": false}, "notes_on_the_results": {"notes": ["The remaining notes are on the crystal's structure and ground state.", "The magnetic order is undecided, since the lowest states are too close to rank with confidence."]}, "run_times": {"this_property": ["Our DFT code, r²SCAN single point with Bader charges (10 atoms, 512 k-points, spin-polarised): 38 s on 16 vCPUs (AMD EPYC)."]}}